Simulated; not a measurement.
{"formula": "Ru2Pt", "space_group": "I4/mmm", "property": "plasma frequency and Fermi velocity", "method": {"name": "r²SCAN", "program": "The DFT code and BoltzTraP2 26.3.1", "known_error": "In our tests on 28 metals, its plasma frequencies missed the measured ones by 13% in the median and were mostly too high, most of all in the magnets Fe and FeSn, at 1.7 and 2.6 times the measured."}, "notes": ["BoltzTraP2 interpolated the bands from 1066 irreducible k-points. The sums over the Fermi surface are at 300 K, without spin–orbit coupling. The plasma frequency is Drude's, unscreened. All electrons are taken to have one mean free path λ, which isn't calculated. Correlations that make electrons heavier are left out."], "structure": {"cell": {"a": 2.703, "c": 11.586}, "sites": [["Ru", "4e", 0, 0, 0.3248], ["Pt", "2a", 0, 0, 0]], "relaxed_in": "r²SCAN", "starting_structure": "a calculated one from the Alexandria database"}, "values": {"plasma_frequency_eV": 7.72, "rms_fermi_velocity_1e5_m_per_s": 6.26, "resistivity_times_mean_free_path_1e-16_ohm_m2": 5.47, "lowest_plasma_frequency_eV": 5.8, "highest_plasma_frequency_eV": 8.52, "resistivity_times_mean_free_path_along_best_axis_1e-16_ohm_m2": 4.39, "resistivity_times_mean_free_path_along_worst_axis_1e-16_ohm_m2": 10.7}, "ground_state": {"method": "r²SCAN", "program": "dft", "energy_above_hull_meV_per_atom": 9, "magnetic_order": "none"}, "notes_on_the_results": {"notes": ["The plasma frequency is 8.52 eV in the ab plane and 5.80 along c, with a root mean square of 7.72. On their own k-mesh, these sums have 0.82 states per eV and atom at the Fermi level.", "The resistivity times λ is 4.39 × 10⁻¹⁶ Ω m² in the ab plane and 10.7 along c, with a harmonic mean of 5.47."]}, "run_times": {"this_property": ["r²SCAN single point with band energies, 5 runs (3 atoms, 1,125 k-points): from 6 s (bands at 161 k-points) to 11 s (bands at 1,066 k-points) on 4 vCPUs (AMD EPYC), summing to 45 s.", "BoltzTraP2, band interpolation and Boltzmann transport, 3 runs (3 atoms, 8 bands): from 14 s (387 irreducible k-points) to 20 s (1,066 irreducible k-points) on 4 vCPUs (Intel Xeon), summing to 53 s.", "Together these used 6.5 vCPU-minutes."]}}